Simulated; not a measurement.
{"formula": "Ba8Au2In3", "space_group": "Cmmm", "property": "electric field gradients and quadrupole couplings", "method": {"name": "r²SCAN", "program": "dft", "known_error": "These runs use's own PAW data, which differ from the ground state's."}, "notes": ["The gradients are for atoms at rest. Vzz is the tensor's principal value of largest size. A coupling is the size of eQVzz/h, for the isotope's tabulated quadrupole moment Q (Stone, IAEA, INDC(NDS)-0833, 2021). A site's number counts its element's sites in the structure's order.", "Spin–orbit coupling is left out, which can move the gradients at and beside Au and In. In our tests it moved some heavy elements' by next to nothing, and Bi's in Bi₂Se₃ by over half."], "caution": "Some of these results are doubtful; see the notes after them.", "structure": {"cell": {"a": 9.964, "b": 17.747, "c": 6.12}, "sites": [["Ba", "4i", 0, 0.1865, 0], ["Ba", "4i", 0, 0.3961, 0], ["Ba", "8q", 0.2251, 0.122, 0.5], ["Au", "4j", 0, 0.2689, 0.5], ["In", "2c", 0.5, 0, 0.5], ["In", "4g", 0.1533, 0, 0]], "relaxed_in": "r²SCAN", "starting_structure": "a calculated one from the Alexandria database"}, "values": {"sites": {"Ba1": {"Vzz_1e21_V_per_m2": 4.09, "asymmetry": 0.16, "isotope": "137Ba", "quadrupole_coupling_size_MHz": 23.4, "highest_NQR_line_MHz": 11.7}, "Ba2": {"Vzz_1e21_V_per_m2": 10.1, "asymmetry": 0.41, "isotope": "137Ba", "quadrupole_coupling_size_MHz": 57.8, "highest_NQR_line_MHz": 29.7}, "Ba3": {"Vzz_1e21_V_per_m2": -6.09, "asymmetry": 0.63, "isotope": "137Ba", "quadrupole_coupling_size_MHz": 34.8, "highest_NQR_line_MHz": 18.5}, "Au": {"Vzz_1e21_V_per_m2": 5.22, "asymmetry": 0.19, "Vzz_axis": "along a", "isotope": "197Au", "quadrupole_coupling_size_MHz": 69.0, "highest_NQR_line_MHz": 34.7}, "In1": {"Vzz_1e21_V_per_m2": -6.04, "asymmetry": 0.03, "isotope": "115In", "quadrupole_coupling_size_MHz": 113, "highest_NQR_line_MHz": 18.8}, "In2": {"Vzz_1e21_V_per_m2": -13.9, "asymmetry": 0.52, "isotope": "115In", "quadrupole_coupling_size_MHz": 260, "highest_NQR_line_MHz": 42.3}}}, "ground_state": {"method": "r²SCAN", "program": "dft", "energy_above_hull_meV_per_atom": 90, "magnetic_order": "none"}, "notes_on_the_results": {"notes": ["At Au, a coarser mesh of k-points changes the gradient by 10%.", "By Löwdin's projections in the DFT code, Au's d orbitals hold 9.70 electrons, and dxy + dx²−y² − (dxz + dyz)/2 − dz² is −0.01, with z along the axis of Vzz. These counts move charge from anions to cations, so they compare only between sites with like neighbours, and to about 0.03 electron. A positive imbalance makes Vzz more positive, but uneven p orbitals, which aren't counted, often outweigh it.", "The gradient at Au is less sure than the known error says. Those of linear gold(I) were 11 to 38% too small, and those of square-planar gold(III) up to 1.9 mm/s off, most of all where the measured one is near zero.", "At Ba1, Ba2, Ba3, In1 and In2, a coarser mesh of k-points may change the gradient by up to a quarter, or by 0.04 × 10²¹ V/m² where it is small.", "The remaining notes are on the crystal's structure and ground state.", "Started from a learned potential's guess instead, DFT relaxes the crystal into another form, with space group Cmmm and 43.11 Å³ per atom, which is 20 meV per atom lower, and which the energy above the hull doesn't count."]}, "run_times": {"this_property": ["r²SCAN single point with electric field gradients (13 atoms, 420 k-points): 81 s on 4 vCPUs (Intel Xeon).", "r²SCAN single point with electric field gradients on a coarser k-mesh as a check (13 atoms, 180 k-points): 47 s on 4 vCPUs (Intel Xeon).", "r²SCAN single point (13 atoms, 180 k-points): 38 s on 16 vCPUs (Intel Xeon).", "Together these used 19 vCPU-minutes."]}}